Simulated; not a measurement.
{"formula": "TiSiO4", "space_group": "F-43m", "property": "point defect", "of": {"defect": "Ti on Si's site"}, "method": {"name": "HSE06 supercell at one k-point, with the atoms held where r²SCAN left them after a search in PBEsol, and corrected for its size", "program": "VASP 6.6.1, with our DFT code for the band gap and the permittivities, and pydefect 0.10.1 for the correction"}, "notes": ["An electron that might trap itself beside it wasn't sought.", "The remaining notes are on the crystal's structure and ground state.", "In a wide-gap oxide of Ti, V, Nb, Ta, Mo or W, the gap in r²SCAN is typically 0 to 15% below the measured edge of absorption, by our tests."], "caution": "Some of these results are doubtful; see the notes after them.", "structure": {"cell": {"a": 7.89}, "sites": [["Ti", "4a", 0, 0, 0], ["Si", "4c", 0.25, 0.25, 0.25], ["O", "16e", 0.1316, 0.1316, 0.1316]], "relaxed_in": "r²SCAN", "starting_structure": "a calculated one from the Alexandria database"}, "values": {"stable_charges": null, "transition_levels": null}, "ground_state": {"method": "r²SCAN", "program": "our DFT code", "energy_above_hull_meV_per_atom": 85, "magnetic_order": "none"}, "notes_on_the_results": {"notes": ["Charges from +2 to −2 were calculated, in a supercell of 48 atoms whose images lie 11.2 Å apart. There, at one mean-value k-point, away from Γ, VASP relaxed 20 defect structures with PBEsol, and then, with r²SCAN, the best at each charge that the defect held. A relaxation stops, often at its first step in the second functional, once it is predicted to gain under 4 meV more in the first or 8 meV in the second, and that gain is counted. One that runs out of steps may have up to 50 meV left. The size correction (after Kumagai and Oba) uses a static permittivity of 4.7.", "VASP then ran HSE06 on three of the defect's structures and on the perfect cell, with the atoms held. Those are the states that were stable in r²SCAN or might become so, with any other spin that lay lowest in PBEsol but that neither of the two could hold, and the hybrid hasn't tested any other charge. The valence-band top is the perfect cell's highest level, moved by r²SCAN's step from its k-point to the true top, and the gap of 5.9 eV is HSE06's by our DFT code.", "Its levels in HSE06 aren't settled, since the study in r²SCAN, with self-interaction taken out, traps a hole on it, and the hybrid binds it less than that study does, and by under 0.6 eV if at all, on a structure from that study.", "Counting from the valence-band top, the study from r²SCAN's energies, in the same gap, has (+1/0) at 0.48 eV; (0/−1) at 5.40 eV. That study's energy at a charge of +1 isn't plain r²SCAN's, whose self-interaction tends to spread a carrier. The trapped hole's energy is taken from its orbital, as calculated in the same structure without that carrier. Not all of that study's levels are settled.", "These further numbers aren't settled. By HSE06's own states, at +1, 0 and −1, (+1/0) lies 0.09 eV inside the valence band, and (0/−1) lies 0.32 eV below the conduction-band bottom. The energy of so spread a hole depends on the cell. At its one k-point, the perfect crystal's highest filled level lies 0.07 eV below the valence-band top, and the hole gains up to 0.13 eV by exchange with itself."], "on_the_method": {"known_error": "This sort of defect wasn't checked systematically, but donors' levels deeper than 0.1 eV were 0.3 eV from measured ones on average, and anion vacancies' 0.5 eV."}}, "run_times": {"this_property": ["Our DFT code, r²SCAN single point (6 atoms, 4×4×4 k-mesh): 4 s on 4 vCPUs (AMD EPYC).", "Our DFT code, HSE06 single point (6 atoms, 4×4×4 k-mesh): 13 s on 16 vCPUs (AMD EPYC).", "Our DFT code, r²SCAN single point with band energies (6 atoms, 6×6×6 k-mesh, bands at 4 k-points): 5 s on 4 vCPUs (AMD EPYC).", "Our DFT code, r²SCAN DFPT Γ-point phonons, permittivity and Born charges with their ground state (6 atoms, 4×4×4 k-mesh, further k-points of its own for the field's response): 20 s on 4 vCPUs (AMD EPYC).", "pydefect, finite-size charge corrections, 29 runs: 2 to 3 s each on 4 vCPUs (AMD EPYC), summing to 61 s.", "Its runs, timed or not, include those on the perfect crystal, and the semilocal search for the defect's structures."]}}